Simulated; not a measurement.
{"formula": "Ba2In3Sn2", "space_group": "C2/m", "property": "orbital make-up of the electronic states", "method": {"name": "r²SCAN, with Löwdin's projections of the states", "program": "our DFT code", "known_error": "In our tests on 61 crystals, our DFT code and VASP agreed within 0.05 eV on a centre and 1 point on a share nine times in ten, but another choice of orbitals often changes a share by 10 to 60% of itself, and typically moves a centre by 0.1 eV, or by 0.3 for an early metal's d and 0.7 for a metal's p."}, "notes": ["Our DFT code projects the states on free atoms' orbitals, made orthogonal by Löwdin's method, and our own script averages over energy, so counts and shares are approximate.", "A shell's centre is the mean energy of the middle 80% of its filled states, over all its element's atoms, and its marks are the means around their 10% and 90% points. Its count includes its share of the bonds, so a formally empty shell has one too.", "Energies are from the Fermi level, and states are counted down to −17 eV. A shell may have gaps between its marks, so its centre is a mean and needn't be a level. Weight in a distant band can pull a mark far out, and the centre too.", "Densities of states are of both spins, and are converged to about 5%, except beside narrow peaks and in dips. Those at the Fermi level are averaged over about 0.1 eV, so beside a steep edge they take in its tail.", "The rest of the states lies in shells that aren't named, such as most elements' outer s, or in no orbital, as between the atoms. Most metals' empty p shells aren't projected on, so their neighbours' counts and shares take in part of that weight.", "The empty d shell of Ba is projected on for the shares, and not for the counts.", "The d shell of Ba is wide enough to take in part of the neighbours' states, so its weight at the Fermi level can be too high.", "These states are calculated without spin–orbit coupling, which would split Ba 5p, In 5p and Sn 5p."], "values": {"filled_shells": {"Ba 5p": {"electrons_per_atom": 6.0, "centre_eV": -13.98, "lower_mark_eV": -14.1, "upper_mark_eV": -13.6}, "In 5s": {"electrons_per_atom": 1.3, "centre_eV": -5.17, "lower_mark_eV": -8.3, "upper_mark_eV": -1.8}, "In 5p": {"electrons_per_atom": 2.2, "centre_eV": -2.64, "lower_mark_eV": -8.1, "upper_mark_eV": -0.4}, "Sn 5s": {"electrons_per_atom": 1.5, "centre_eV": -7.01, "lower_mark_eV": -8.8, "upper_mark_eV": -3.1}, "Sn 5p": {"electrons_per_atom": 3.0, "centre_eV": -2.22, "lower_mark_eV": -6.1, "upper_mark_eV": -0.6}}, "states_at_the_fermi_level_per_eV_per_atom": 0.35, "mean_states_per_eV_per_atom_in_ranges_from_the_fermi_level": {"−1.5 to 0 eV": 0.54, "−0.3 to 0 eV": 0.51, "0 to 0.3 eV": 0.29, "0 to 1.5 eV": 0.47}, "shares_at_the_fermi_level_percent": {"In 5p": 33, "Ba 5d": 29, "Sn 5p": 25, "In 5s": 6, "Sn 5s": 3, "the rest": 4}, "states_at_the_fermi_level_per_eV_per_atom_of_its_element": {"Ba 5d": 0.36, "In 5s": 0.047, "In 5p": 0.27, "Sn 5s": 0.033, "Sn 5p": 0.31}}, "structure": {"cell": {"a": 12.278, "b": 4.906, "c": 7.964, "beta": 109.33}, "sites": [["Ba", "4i", 0.3574, 0, 0.2197], ["In", "2a", 0, 0, 0], ["In", "4i", 0.0984, 0, 0.4265], ["Sn", "4i", 0.3378, 0, 0.7324]], "relaxed_in": "r²SCAN", "starting_structure": "a calculated one from the Alexandria database"}, "ground_state": {"method": "r²SCAN", "program": "our DFT code", "energy_above_hull_meV_per_atom": 65, "magnetic_order": "none"}, "notes_on_the_results": {"notes": ["Within 1.5 eV of the Fermi level the density of states, per eV and atom and averaged over about 0.1 eV, is highest (0.80) at the lower end of that range. Within 1.5 eV of the Fermi level it is lowest (0.27) at +0.20 eV."]}, "run_times": {"this_property": ["Our DFT code, r²SCAN single point with density of states, 2 runs (7 atoms, 320 k-points, 2,025-point k-mesh for the density of states): 36 to 48 s each on 16 vCPUs (AMD EPYC).", "Of these, the runs added for the analysis of the shells (methods run: r²SCAN) used 9.6 vCPU-minutes.", "Of these, the runs added for the analysis of the Fermi level (methods run: r²SCAN) used 13 vCPU-minutes.", "A calculation may also rest on runs that weren't added for it."]}}